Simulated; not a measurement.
{"what": "Modifying a surface, as before an etch: OH replaced by Cl, on Si(111), with one OH on each top Si atom", "coverage": "6 exchanges in the cell, which is 5.2 per nm², or 2/3 for each (1×1) cell of the unreconstructed face", "series": "The coverage changes, through 1, 3, 6 and 9 in the cell.", "method": "Plane-wave PAW DFT in our DFT code, with a smooth cutoff centred on 570 eV, a Γ-centred 3×3 mesh, a dipole correction, and Gaussian smearing of 0.02 eV, extrapolated to zero. Slabs and gases were relaxed in r²SCAN+rVV10. RPBE, rev-vdW-DF2 and HSE06 are single points on the r²SCAN+rVV10 structures and lattice, and of those only rev-vdW-DF2 has dispersion. The cell keeps the untreated lattice, so a modified layer can be strained. Energies have no zero-point, thermal or spin–orbit terms, and none is a barrier. Each slab's energy had a search for lower electronic states, spin-polarised ones included (a lighter one in HSE06). Each gas is the lowest of a few shapes, in each functional's own lowest spin, which needn't be the measured ground state.", "starting_surface": "H₁₈O₉Si₅₄, over 115.2 Å². The slab was cut from the bulk crystal, with 3 bilayers and an H-capped back. The lowest bilayer and its H are held. The best arrangements from annealing with the learned potential PET-MAD-S were at most 0.01 eV lower in DFT. The full, ordered layer is an idealised ending.", "search": "Basin hopping with short anneals, on the learned potentials PET-MAD-XS and PET-MAD-S (1.6), which have no spin, tried 8,307 structures, with the added atoms on the surface, in its bonds and beneath it. The lowest structures with other added elements were also tried here, first on a learned potential. The surface's own atoms could move, but none was added or lost beyond the exchange, which fixes only the net composition. A structure didn't count if a molecule had come off (but for a hydride that hydrogen bonds hold), if two like added atoms had bonded, if one lay among the held atoms, or if it stood over 6 Å above the starting top. Nor did one in which another OH had come apart, though that can be downhill by itself. DFT calculated 7 of them and relaxed 5, with PET-MAD-S choosing the optimiser's steps. The lowest in this cell needn't be the real surface's form, nor one that it can reach.", "known_errors": "This kind's check against measurements passed for structures, and missed for energies and levels. In r²SCAN+rVV10, 25 bond lengths of adatoms on metals, Si and Ge were off by a mean 1.3% (0.03 Å), and the commonest site was right in all 30 layers, though for I on Ni(100) the lowest structure was a rebuilt one, and not the measured overlayer. It overbound H, O, Cl and I on metals by a mean 12% of the bond to the free atom (0.41 eV in 14 cases, against a mark of 8%), and by 28% in the four with a halogen. On those 14, rev-vdW-DF2 erred by 12% and RPBE by 5%. They take the lowest calculated coverage, which can be below the measured one. In r²SCAN+rVV10, eight changes of a work function, ionisation energy or electron affinity were off by a mean 38% (0.51 eV, against a mark of 25%), and 11 of 12 measured signs were right. The largest error was 87% (2.6 eV), for O on diamond, where the search found a rebuilt layer that the real surface needn't have. No binding energy was checked on a semiconductor. Against nine measured enthalpies of reactions among main-group gases, the bare electronic energies were off by a mean 2% (0.16 eV) in r²SCAN+rVV10, 8% in RPBE, 5% in rev-vdW-DF2 and 2% in HSE06. Against four of tungsten's fluorides, which also lack spin–orbit coupling, r²SCAN+rVV10 overbound by a mean 7% (0.9 eV). Removal energies haven't been checked against measurements, and aren't etch rates. They can jump by several eV between coverages, with how well the hole heals. Of about 1,600 whose remaining atoms another calculation also reached, a fifth were over 10% lower with the rest in its lowest known form. RPBE's removal energies can be far below the others'. In one test each on Si, TiN and HfO₂, relaxing the slabs in RPBE at its own volume raised them by 1, 5 and 19% (up to 0.65 eV), which closed under a fifth of that difference. A second search, twice as hard and from another seed, ended over 0.05 eV a cell above or below the first in 3 of 78 plain overlayers, and in 33 of 76 rebuilt layers. Those 33 differed by a median 3% of the mean reaction energy (0.04 eV), and four by over 10%. On the same structures and one k-point, VASP differed from our DFT code by a mean 0.7% in both 173 reaction energies (0.01 eV) and 100 removal energies (0.03 eV).", "lowest_structure_in_r²SCAN+rVV10": "The added atoms lie on the surface, and break none of its back bonds.", "reaction_energies_eV (negative is downhill)": [{"reaction": "OH(surface) + HCl(g) → Cl(surface) + H₂O(g)", "mean_from_the_starting_surface": {"r²SCAN+rVV10": -0.16, "RPBE": -0.11, "rev-vdW-DF2": -0.17, "HSE06": -0.13}, "methods_on_its_sign": "they agree", "mean_from_3_to_6_in_the_cell": {"r²SCAN+rVV10": -0.13, "RPBE": -0.07, "rev-vdW-DF2": -0.14, "HSE06": -0.1}}, {"reaction": "OH(surface) + 1/2 Cl₂(g) → Cl(surface) + 1/2 O₂(g) + 1/2 H₂(g)", "mean_from_the_starting_surface": {"r²SCAN+rVV10": 1.37, "RPBE": 1.35, "rev-vdW-DF2": 1.39, "HSE06": 1.51}, "methods_on_its_sign": "they agree"}], "taking_off_an_atom": {"about": "The energy to take one atom of the surface into the gas, alone or with ligands from within 5 Å. PET-MAD-S ranked up to 12 unlike atoms that have enough within that reach, mostly with only their own and the nearest others, and DFT relaxed what the easiest of those left behind. That had no further search, so each value is an upper bound on its reaction's energy in this cell. A lone atom was taken from a modified site. Bonds and moves are net changes, since a like atom can drop into the hole. Only these products were tried.", "from_this_surface": [{"leaves_as": "SiCl(g)", "its_unpaired_electrons_in_r²SCAN+rVV10": 1, "energy_eV": {"r²SCAN+rVV10": 6.25, "RPBE": 4.91, "rev-vdW-DF2": 5.64, "HSE06": 6.06}, "methods_on_the_sign": "they agree", "bonds_cut": {"Si–Si": 3}, "its_ligands": "It had 1 of its 1 ligand already. For this product no atom was tried with its neighbours' ligands, which could cost less.", "atoms_tried": 2, "largest_move_of_the_rest_Å": 0.17, "doubts": ["Some of these results are doubtful; see the notes after them."], "notes_on_the_results": {"doubts": ["It has little or no gap in r²SCAN+rVV10, and the mesh was chosen for a slab with one."]}}, {"leaves_as": "SiCl₂(g)", "its_unpaired_electrons_in_r²SCAN+rVV10": 0, "energy_eV": {"r²SCAN+rVV10": 5.94, "RPBE": 4.24, "rev-vdW-DF2": 5.14, "HSE06": 5.61}, "methods_on_the_sign": "they agree", "bonds_cut": {"Si–Si": 3, "Si–Cl": 1}, "its_ligands": "It had 1 of its 2 ligands, and took 1 from other atoms.", "atoms_tried": 5, "largest_move_of_the_rest_Å": 0.56, "doubts": ["Some of these results are doubtful; see the notes after them."], "notes_on_the_results": {"doubts": ["It has little or no gap in r²SCAN+rVV10, and the mesh was chosen for a slab with one."]}}, {"leaves_as": "SiCl₄(g)", "its_unpaired_electrons_in_r²SCAN+rVV10": 0, "energy_eV": {"r²SCAN+rVV10": 6.47, "RPBE": 4.78, "rev-vdW-DF2": 6.1, "HSE06": 6.13}, "methods_on_the_sign": "they agree", "bonds_cut": {"Si–Cl": 3, "Si–Si": 3}, "its_ligands": "It had 1 of its 4 ligands, and took 3 from other atoms.", "atoms_tried": 3, "largest_move_of_the_rest_Å": 0.54, "doubts": ["Some of these results are doubtful; see the notes after them."], "notes_on_the_results": {"doubts": ["It has little or no gap in r²SCAN+rVV10, and the mesh was chosen for a slab with one."]}}], "from_the_starting_surface": [{"leaves_as": "Si(g)", "its_unpaired_electrons_in_r²SCAN+rVV10": 2, "energy_eV": {"r²SCAN+rVV10": 7.1, "RPBE": 6.37, "rev-vdW-DF2": 6.67, "HSE06": 7.08}, "methods_on_the_sign": "they agree", "bonds_cut": {"Si–Si": 3, "Si–O": 1}, "net_bonds_gained_by_the_rest": {"Si–O": 1}, "atoms_tried": 2, "largest_move_of_the_rest_Å": 2.21}]}, "the_modified_layer": {"about": "All in r²SCAN+rVV10, as means over each group. For the surface's own atoms, two numbers are the values before and after the modification. Bonds are judged by distance. A back bond joins two of the starting surface's atoms, other than H and terminal groups, and counts as broken once it's 25% longer or another atom has gone into it. ICOHP (more negative for a stronger covalent bond, and not a bond energy) and the bond order ICOBI come from our DFT code's own, still provisional projection, and compare only between bonds of the same elements. Bader's charges are left out where their basins are in doubt. Löwdin's depend on the projection, and show only trends.", "added_atoms": [{"atoms": "6 Cl, bonded to 1 Si", "height_over_those_Å": 2.07, "Bader_charge_e": -0.76, "Löwdin_charge_e": -0.22, "Cl–Si": {"length_Å": 2.074, "ICOHP_eV": -6.95, "ICOBI": 0.88}}], "lowest_and_highest_added_atom_over_the_starting_top_Å": [-0.1, -0.08], "mean_distance_to_the_nearest_like_added_atom_Å": {"Cl": 3.84}, "the_surface's_atoms": [{"atoms": "6 Si, bonded to 1 Cl of the added atoms", "rise_Å": -0.02, "Bader_charge_e": [0.88, 0.64], "change_of_Löwdin_charge_e": -0.24, "back_bonds_an_atom": {"before": 3.0, "kept": 3.0}, "kept_back_bonds": {"to": "Si", "length_Å": [2.351, 2.347], "ICOHP_eV": [-5.62, -5.54], "ICOBI": [0.891, 0.901]}}], "broken_back_bonds_in_the_cell": 0}, "levels_eV": {"about": "The edges are the highest filled and lowest empty levels on the mesh, from the vacuum over the top face. The whole slab's are often states of its untreated back, so the upper half's take only levels with a third or more of their weight above about the starting slab's middle, and can jump by 1 eV or more as a level crosses that share. They are a thin slab's, which may be surface states, and aren't the bulk's ionisation energy or electron affinity.", "edges": {"r²SCAN+rVV10": {"before": {"whole_slab": [-4.36, -3.26], "upper_half": [-4.36, -3.26]}, "after": {"whole_slab": [-5.52, -4.36], "upper_half": [-5.52, -4.36]}}, "HSE06": {"before": {"whole_slab": [-4.7, -3.17], "upper_half": [-4.7, -3.17]}, "after": {"whole_slab": [-5.86, -4.26], "upper_half": [-5.86, -4.26]}}}, "rise_of_the_vacuum_level_over_the_held_atoms'_potential": {"r²SCAN+rVV10": 1.09, "RPBE": 1.05, "rev-vdW-DF2": 1.03, "HSE06": 1.09}}, "other_structures": {"others_that_r²SCAN+rVV10_relaxed_to_within_0.01_to_0.2_eV_a_cell": 3, "some_with_other_sites_or_bonds (which needn't be the next lowest)": [{"r²SCAN+rVV10_energy_above_this_one_eV_a_cell": 0.43, "added_atoms": "6 Cl bonded to 1 Si. Broken bonds of the surface's own: 9. New ones: 9."}]}, "structure": {"about": "Relaxed in r²SCAN+rVV10, in Cartesian Å, and without its 45 deepest atoms.", "cell": [[11.531, 0.0, 0.0], [-5.766, 9.986, 0.0], [0.0, 0.0, 30.0]], "added": ["Cl 7.70 4.46 12.61", "Cl 5.78 7.79 12.61", "Cl 9.63 1.13 12.61", "Cl 3.72 4.41 12.58", "Cl 1.80 7.73 12.58", "Cl 5.64 1.08 12.58"], "others": ["H 2.54 0.77 12.72", "H -1.30 7.44 12.72", "H 0.62 4.09 12.72", "O -0.08 4.54 12.22", "O -2.00 7.87 12.22", "O 1.84 1.21 12.22", "Si -0.01 4.44 10.57", "Si -1.93 7.77 10.57", "Si 1.91 1.12 10.57", "Si 7.69 4.44 10.54", "Si 5.77 7.77 10.54", "Si 9.61 1.11 10.54", "Si 3.82 4.43 10.50", "Si 1.90 7.76 10.50", "Si 5.74 1.10 10.50", "Si 3.84 8.88 9.79", "Si 5.76 5.55 9.79", "Si 7.68 2.22 9.79", "Si -1.92 5.56 9.78", "Si -3.84 8.89 9.78", "Si 0.00 2.23 9.78", "Si 1.90 5.54 9.74", "Si 3.82 2.21 9.74", "Si -0.02 8.87 9.74"]}, "run_times": ["r²SCAN+rVV10 relaxation of the starting surface in our DFT code, with other functionals' single points (81 atoms): 417 s on 16 vCPUs (AMD EPYC).", "r²SCAN+rVV10 relaxations of a gas in our DFT code, with other functionals' single points, 9 runs (1 to 5 atoms): 29 to 800 s each on 8 vCPUs (AMD EPYC).", "r²SCAN+rVV10 relaxations with the treatment undone, in our DFT code (81 atoms): 620 s on 16 vCPUs (Intel Xeon).", "r²SCAN+rVV10 relaxations of the surfaces that products leave behind, in our DFT code, with other functionals' single points, 2 runs (70 to 80 atoms): 2,016 to 11,889 s each on 16 vCPUs (AMD EPYC).", "HSE06 single points in our DFT code, from r²SCAN+rVV10's states, 2 runs (72 to 80 atoms): 52 to 155 s each on one H100.", "basin hopping on the learned potentials PET-MAD-XS and PET-MAD-S (1.6), 2 runs (75 atoms): 1,036 to 1,280 s each on 16 vCPUs (AMD EPYC).", "r²SCAN+rVV10 relaxations of a coverage's candidates in our DFT code, with other functionals' single points (75 atoms): 1,821 s on 16 vCPUs (Intel Xeon).", "relaxations with a learned potential, and not DFT (75 atoms): 1 s on one shared H100."]}